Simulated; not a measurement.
{"property": "adsorption energy", "adsorbate": "hexyne", "adsorbate_name": "3-hexyne", "adsorbate_formula": "C6H10", "surface": "bare TiN(100)", "series": ["Adsorption of hexyne on the metals, nitrides and oxides that meet in selective deposition, changing the surface"], "definition": "The energy of the slab with one adsorbate, less those of the relaxed clean slab and the free adsorbate, so that a negative one means binding. It has no zero-point, thermal or spin–orbit term.", "method": "Plane-wave PAW DFT, with a dipole correction and Gaussian smearing of 0.2 eV, extrapolated to none. r²SCAN+rVV10 relaxed the slabs at a cutoff of 570 eV with a shifted 2×2 mesh, and their energies are single points with a Γ-centred 3×3 mesh. rev-vdW-DF2 and vdW-DF2 each relaxed the lowest structure and its references again, with no search of its own (so a looser form may be lower in it) and with the slab scaled to its own lattice, at 510 eV (570 for vdW-DF2). The free adsorbate is in a box, at Γ with 0.01 eV of smearing, relaxed from a conformer that the learned potential OrbMol chose. The DFT code's cutoffs are the middle of a smooth edge, and its single points have its search for lower electronic states. The slab's runs have no spin.", "slab": "The slab was cut from the bulk crystal, with 4 atomic layers. The lowest 2 are held at the bulk's places. Its cell has 52 Ti and 52 N, and one adsorbate on one side, which is 0.86 per nm².", "search": "The learned potential PET-MAD with D3 and another learned potential proposed poses from 240 starts and 48 further moves. DFT took a few steps in 10 trials, and went on to relax 4. The search was for the whole molecule, and didn't look for its reactions, whose products may lie much lower. Starts were put in contact, so a barrier may lie between the gas and a structure here.", "known_errors": "Against 5 measured energies of small molecules on RuO₂, IrO₂ and TiN, r²SCAN+rVV10 failed our check. It missed them by 0.47 eV on average (41% of their mean), mostly binding too strongly. The other methods' errors in the energies were 31% in rev-vdW-DF2, 17% in vdW-DF2 and 36% in RPBE. Against the RPA on its own structures, on Cu, Ru, Mo and TiN, r²SCAN+rVV10 bound molecules more strongly by 0.42 eV on average (44%, in 38 cases), and atoms and radicals by 0.45 eV (12%, in 17). rev-vdW-DF2 did so by 21% and 13%. In 70 random cases, two searches that were at least as thorough as this one differed by over 0.05 eV in five (by up to 1.2 eV, or about 50%), and in a sixth only one of them found a minimum with the molecule whole. So a lower structure is missed in a few per cent or more. In 25 cases, 1.3 to 2 times the area moved the energy by 0.02 eV on average (1%), and 0.19 at most. On ten metallic faces two more held layers moved CO's and O's energies by 0.06 eV on average (2%), and by 0.13 at most. ", "adsorption_energy_eV": {"r²SCAN+rVV10": -1.06, "rev-vdW-DF2": -0.72, "vdW-DF2": -0.64}, "agreement": "The 3 functionals agree on the sign. They span 0.42 eV, or 40% of r²SCAN+rVV10's value.", "in_r²SCAN+rVV10": {"geometry": {"about": "A bond here is a distance within 0.4 Å of the sum of two covalent radii, or 0.3 Å with H.", "binding": "2 of its C are each bonded to 1 Ti of the surface. Within the slab 1 Ti–N bond opened.", "bonds_to_the_surface": {"adsorbate C (which had bonds to 2 C) to surface Ti (which had 5 N among its neighbours)": {"ang": [2.05, 2.05], "bond_index_ICOBI": [0.77, 0.77]}}, "height_of_its_lowest_C_over_the_outermost_N_and_Ti_ang": 2.42, "its_most_changed_bonds_free_and_adsorbed_ang": {"C–C": [[1.205, 1.307], [1.453, 1.487], [1.453, 1.487], [1.532, 1.53]]}, "largest_move_in_the_slab_but_for_H_ang": {"Ti": 0.57}, "shortest_distance_to_its_periodic_images_ang": 4.84}, "parts_of_the_energy_eV": {"straining_the_slab": 1.65, "straining_the_adsorbate": 1.67, "between_its_periodic_images_without_the_slab": 0.0, "joining_the_two_in_those_shapes": -4.38}, "rVV10's_term_within_the_whole_eV": -0.47, "bader_charges_e": {"net_on_the_adsorbate's_atoms": -0.79, "at_its_closest_bonds_before_and_after": {"adsorbate C (which had bonds to 2 C)": [-0.21, -0.4], "surface Ti (which had 5 N among its neighbours)": [1.84, 1.86]}}, "dipole_of_the_free_adsorbate_debye": 0.13, "work_function_clean_and_covered_eV": [2.78, 2.94], "d_band_centre_of_the_clean_site_from_the_fermi_level_eV": {"Ti": 0.83}, "other_relaxed_structures": [{"binding": "2 of its C are each bonded to 1 Ti of the surface.", "closest_bonds": ["adsorbate C (which had bonds to 2 C) to surface Ti (which had 5 N among its neighbours), 2.75 Å", "adsorbate C (which had bonds to 2 C) to surface Ti (which had 5 N among its neighbours), 2.75 Å"], "energy_from_the_same_zero_eV": -0.86}, {"binding": "Its C is near enough to the surface's Ti for a long or partial bond.", "closest_bonds": ["adsorbate C (which had bonds to 2 C) to surface Ti (which had 5 N among its neighbours), 2.85 Å"], "energy_from_the_same_zero_eV": -0.85}, {"binding": "1 of its C is bonded to 1 Ti of the surface; 1 of its C is bonded to 1 N and 1 Ti of the surface; 1 of its H is bonded to 1 Ti of the surface.", "closest_bonds": ["adsorbate C (which had bonds to 2 C) to surface Ti (which had 5 N among its neighbours), 2.15 Å", "adsorbate C (which had bonds to 2 C) to surface N (which had bonds to 5 Ti), 1.46 Å"], "energy_from_the_same_zero_eV": -0.85}], "structure": {"about": "In Å, from the slab's nearest atom, with z along the outward normal.", "cell_ang": [[10.77, 0.0, 0.0], [0.0, 10.77, 0.0], [0.0, 0.0, 30.0]], "adsorbate": ["C 2.26 -1.84 2.78", "C 0.75 -1.60 2.92", "C 0.28 -0.58 1.95", "C -0.13 0.66 1.93", "C -0.32 1.80 2.87", "C 0.94 2.67 2.94", "H 2.49 -2.32 1.82", "H 2.64 -2.51 3.55", "H 2.81 -0.90 2.83", "H 0.54 -1.29 3.96", "H 0.23 -2.55 2.77", "H -1.16 2.43 2.55", "H -0.56 1.44 3.88", "H 1.80 2.07 3.24", "H 0.82 3.49 3.64", "H 1.16 3.12 1.96"], "nearest_atoms_of_the_slab": ["Ti 0.00 0.00 0.00", "Ti 2.46 -1.67 -0.56", "Ti 1.64 2.48 -0.57", "N 2.89 -3.74 -0.43", "N 1.23 4.55 -0.43", "N -0.44 2.12 -0.50", "N 0.41 -2.13 -0.49", "N 2.07 0.42 -0.46", "N 4.54 -1.25 -0.42", "N -2.08 -0.42 -0.45", "Ti -0.84 4.15 -0.58", "Ti 0.82 -4.16 -0.58", "Ti -2.48 1.66 -0.57", "N 3.72 2.89 -0.42", "Ti 4.96 -3.31 -0.57", "N -2.91 3.73 -0.42", "Ti -1.66 -2.49 -0.57", "Ti 3.30 4.96 -0.58", "N -0.01 0.00 -2.56"]}}, "as_the_other_functionals_relaxed_it": {"rev-vdW-DF2": {"lattice_longer_by_percent": 0.1, "binding": "2 of its C are each bonded to 1 Ti of the surface.", "bond_from_its_C_to_Ti_ang": 2.08}, "vdW-DF2": {"lattice_longer_by_percent": 2.5, "bond_from_its_C_to_Ti_ang": 2.08}}, "orbital_levels_from_the_vacuum_eV": {"about": "An empty level within 1.2 eV of the vacuum is left out.", "r²SCAN+rVV10": {"free_adsorbate": {"highest_filled": -6.05}}}, "runs_below": "They are those on the slab with its adsorbate, and any that ran out of memory. The references' had like inputs, and are left out with their warnings. The first steps were stopped after six on purpose, which the DFT code can call a failure.", "run_times": ["run in the DFT code that needed more memory: 30 s on 8 vCPUs (AMD EPYC).", "relaxations with a learned potential, and not DFT (120 atoms): 39 s on one shared H100.", "search for poses with the learned potential PET-MAD-S 1.6.0 and D3 (120 atoms): 1,161 s on 16 vCPUs (AMD EPYC).", "r²SCAN+rVV10 first steps from several poses in the DFT code, 3 runs (120 atoms): 730 to 1,274 s each on 8 vCPUs (AMD EPYC).", "r²SCAN+rVV10 relaxation, 4 runs (120 atoms): 140 to 1,160 s each on 8 vCPUs (AMD EPYC).", "r²SCAN+rVV10 single point, 4 runs (120 atoms): 244 to 537 s each on 16 vCPUs (AMD EPYC).", "rev-vdW-DF2 relaxation (120 atoms): 893 s on 8 vCPUs (AMD EPYC).", "rev-vdW-DF2 single point (120 atoms): 94 s on 16 vCPUs (AMD EPYC).", "vdW-DF2 relaxation (120 atoms): 1,119 s on 8 vCPUs (AMD EPYC).", "vdW-DF2 single point (120 atoms): 101 s on 16 vCPUs (AMD EPYC)."]}